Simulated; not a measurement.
{"formula": "Sr2Ga7Ge", "space_group": "P-4m2", "property": "plasma frequency and Fermi velocity", "method": {"name": "r²SCAN", "program": "The DFT code and BoltzTraP2 26.3.1", "known_error": "In our tests on 28 metals, its plasma frequencies missed the measured ones by 13% in the median and were mostly too high, most of all in the magnets Fe and FeSn, at 1.7 and 2.6 times the measured."}, "notes": ["BoltzTraP2 interpolated the bands from 4158 irreducible k-points. The sums over the Fermi surface are at 300 K, without spin–orbit coupling. The plasma frequency is Drude's, unscreened. All electrons are taken to have one mean free path λ, which isn't calculated. Correlations that make electrons heavier are left out."], "structure": {"cell": {"a": 4.499, "c": 10.479}, "sites": [["Sr", "2g", 0, 0.5, 0.2509], ["Ga", "1a", 0, 0, 0], ["Ga", "1b", 0.5, 0.5, 0], ["Ga", "1c", 0.5, 0.5, 0.5], ["Ga", "2g", 0, 0.5, 0.6294], ["Ga", "2g", 0, 0.5, 0.8689], ["Ge", "1d", 0, 0, 0.5]], "relaxed_in": "r²SCAN", "starting_structure": "a calculated one from the Alexandria database"}, "values": {"plasma_frequency_eV": 5.2, "rms_fermi_velocity_1e5_m_per_s": 9.81, "resistivity_times_mean_free_path_1e-16_ohm_m2": 19.4, "lowest_plasma_frequency_eV": 1.96, "highest_plasma_frequency_eV": 6.21, "resistivity_times_mean_free_path_along_best_axis_1e-16_ohm_m2": 14.0, "resistivity_times_mean_free_path_along_worst_axis_1e-16_ohm_m2": 87.2}, "ground_state": {"method": "r²SCAN", "program": "dft", "energy_above_hull_meV_per_atom": 25, "magnetic_order": "none"}, "notes_on_the_results": {"notes": ["The plasma frequency is 6.21 eV in the ab plane and 1.96 along c, with a root mean square of 5.20. On their own k-mesh, these sums have 0.23 states per eV and atom at the Fermi level.", "The resistivity times λ is 14.0 × 10⁻¹⁶ Ω m² in the ab plane and 87.2 along c, with a harmonic mean of 19.4."]}, "run_times": {"this_property": ["r²SCAN single point with band energies (10 atoms, 216 k-points, bands at 50 k-points): 24 s on 4 vCPUs (AMD EPYC).", "r²SCAN single point with band energies, 11 runs (10 atoms, 216 k-points): from 14 s (bands at 105 k-points) to 81 s (bands at 2,079 k-points) on 16 vCPUs (AMD EPYC), summing to 7.5 min.", "BoltzTraP2, band interpolation and Boltzmann transport, 5 runs (10 atoms): from 8 s (6 bands, 50 irreducible k-points) to 23 s (6 bands, 1,560 irreducible k-points) on 4 vCPUs (Intel Xeon), summing to 72 s.", "BoltzTraP2, band interpolation and Boltzmann transport (10 atoms, 6 bands, 4,158 irreducible k-points): 1.7 min on 32 vCPUs (AMD EPYC).", "Together these used 3.0 vCPU-hours."]}}